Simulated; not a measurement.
{"formula": "ZnNiPuO6", "space_group": "C2/c", "property": "altermagnetism and spin splitting", "method": {"name": "r²SCAN+U (U = 2.4 eV on Ni and 1 eV on Pu)", "program": "dft", "known_error": "Its classing of a given order agreed with a second analysis for all 137 antiferromagnets in our tests, so it is as sure as the calculated order and structure."}, "notes": ["These values belong to the calculated collinear order, which may well not be the real one, and another order would have others.", "The values leave out spin–orbit coupling.", "The remaining notes are on the crystal's structure and ground state.", "The moments on plutonium are the spins alone, without the orbital moment, which opposes the spin and is usually as large or larger. The real moments on plutonium, and their order, may be quite different, or they may vanish.", "In our tests on oxides, the gap in r²SCAN with a U missed measured ones by 0.5 eV on average, and was about as often too wide as too narrow.", "r²SCAN+U can choose the wrong magnetic order, or give one to a crystal that really has none."], "values": {"is_altermagnet": false, "largest_spin_moment_within_a_sphere_μB": 1.2}, "structure": {"cell": {"a": 5.245, "b": 8.515, "c": 9.056, "beta": 90.85}, "sites": [["Zn", "4a", 0, 0, 0], ["Ni", "4e", 0, 0.3221, 0.25], ["Pu", "4e", 0, 0.6626, 0.25], ["O", "8f", 0.1434, 0.4874, 0.3684], ["O", "8f", 0.1579, 0.167, 0.3656], ["O", "8f", 0.1593, 0.176, 0.8716]], "relaxed_in": "r²SCAN+U (U = 2.4 eV on Ni and 1 eV on Pu)", "starting_structure": "a calculated one from the Alexandria database"}, "ground_state": {"method": "r²SCAN+U", "program": "dft", "energy_above_hull_meV_per_atom": 217, "magnetic_order": "antiferromagnetic"}, "notes_on_the_results": {"notes": ["In the calculated order, spins are opposed in all of the Ni–Pu pairs at 2.90 Å and in all at 2.95 Å. The real crystal's pattern can be another.", "It isn't an altermagnet, since an inversion takes one spin's atoms to the other's, which makes the two spins' bands the same at every k-point. None of the orders that were searched is one.", "The remaining notes are on the crystal's structure and ground state.", "The crystal's relaxation began in space group P-31c with 18 atoms in the primitive cell, and didn't keep that symmetry."]}}